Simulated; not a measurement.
{"formula": "Sc6RuIn5", "space_group": "Cmmm", "property": "optical response and colour of a metal", "method": {"name": "r²SCAN", "program": "dft", "known_error": "In our tests on 21 metals, its reflectance near 633 nm missed the measured one by 4 percentage points in the median, but by 19 to 28 in copper, TiN and AuAl₂, and in an earlier test by 38 in VN."}, "notes": ["The spectrum is that of independent particles, without local fields or spin–orbit coupling. The free electrons' damping isn't calculated, but taken as 0.1 eV. The transitions between bands are smeared by 0.1 eV, and their lifetimes, which would smooth peaks and dips, are left out.", "A reflectance is a flat surface's at normal incidence, and the colour is that of its mirror reflection in daylight. They and ε are means over polarisations. The film is free-standing and has that mean ε, and the sunlight is AM1.5G. The sphere is far smaller than the wavelength, and a value for a range is a mean over photon energy.", "The lowest plasmon is taken as the first energy at which ε₁ rises through zero with an ε₂ under 2, or under 5 if that zero is sharp. The strongest peak of energy loss can lie far higher. Over 8 eV ε₁ often grazes zero, so the plasmon can be many eV wide, and another zero could have counted. Its energy hasn't been tested against measurement."], "values": {"unscreened_plasma_energy_of_free_electrons_eV": 2.0, "least_unscreened_plasma_energy_over_polarisations_eV": 1.83, "polarisation_of_plasmon_and_onset": "along a", "lowest_plasmon_eV": 12.95, "interband_onset_eV": null, "reflectance_percent": {"450 nm": 51, "550 nm": 50, "633 nm": 53, "650 nm": 54}, "permittivity_at_633_nm": {"ε1": 0.82, "ε2": 20}, "interband_ε2": {"0.5 eV": 39, "0.75 eV": 40, "1 eV": 35, "1.25 eV": 39, "1.5 eV": 32, "2 eV": 20, "3 eV": 16, "5 eV": 8.9}, "colour_CIELAB": {"L*": 77, "a*": 2, "b*": -1, "C*": 2}, "sunlight_absorbed_by_an_opaque_piece_percent": 44, "daylight_through_a_10_nm_film_percent": 24, "width_of_hyperbolic_range_eV": 0.0, "absorption_of_a_small_sphere_in_water_um2_per_um3": {"400 to 700 nm": 14, "700 to 1350 nm": 4.2}, "mean_interband_ε2_from_800_to_2500_nm": 38}, "structure": {"cell": {"a": 4.952, "b": 14.773, "c": 6.936}, "sites": [["Sc", "4k", 0, 0, 0.2399], ["Sc", "8n", 0, 0.3434, 0.2385], ["Ru", "2b", 0.5, 0, 0], ["In", "2c", 0.5, 0, 0.5], ["In", "4i", 0, 0.1674, 0], ["In", "4j", 0, 0.1734, 0.5]], "relaxed_in": "r²SCAN", "starting_structure": "a calculated one from the Alexandria database"}, "ground_state": {"method": "r²SCAN", "program": "dft", "energy_above_hull_meV_per_atom": 50, "magnetic_order": "none"}, "notes_on_the_results": {"notes": ["The free electrons' plasma energy is 2.00 eV (2.2 along a, 1.8 along b and 2.0 along c). The plasmon is given for light polarised along a, where the crystal conducts best. That polarisation's ε₁ first rises through zero at 0.25 eV, but with an ε₂ of 67 that is too damped to count as a plasmon. The lowest zero that is sharp, or has little loss, is the plasmon at 12.95 eV.", "Up to 8 eV, the mean ε₂ of the transitions between bands has a local peak of 43 at 0.6 eV. For light polarised along a, the ε₂ of the transitions between bands is already over 1 at 0.3 eV, the lowest energy that is looked at, so no onset is given. A clear window, in which it stays under 1 just above the plasmon, is looked for only where the plasmon lies under 5 eV.", "At 633 nm, by axis, ε is 1.7 + 21i along a, 1.0 + 20i along b and −0.30 + 20i along c.", "The absorption of a small sphere of it in water has no strong, clear peak between 0.5 and 5 eV, but rises to 60 μm² per μm³ by 5 eV. The sphere's plasmon needs ε₁ near −3.5 and a small ε₂.", "From 1.47 eV to 1.99 eV, ε₁ is negative for one polarisation and positive for another, and that is the widest of several such stretches. But to count as hyperbolic it has to be larger in size than ε₂ in both, and no such range is 0.05 eV wide. Within that stretch it comes nearest at 1.71 eV, where ε is 1.5 + 23i along a, −1.7 + 25i along b and 0.04 + 26i along c."]}, "run_times": {"this_property": ["r²SCAN single point with independent-particle optics (12 atoms, 270 k-points, 135-point k-mesh for the optics, 182 bands, k·p interpolation between the k-points): 2.1 min on 4 vCPUs (AMD EPYC)."]}}